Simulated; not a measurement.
{"formula": "Y(OH)Se", "space_group": "P2_1/m", "property": "spin–orbit splittings at the band edges", "method": {"name": "r²SCAN with spin–orbit coupling", "program": "dft", "known_error": "In our tests on 11 semiconductors with no atom heavier than tellurium, r²SCAN's split-off energies were typically 5% under the measured ones (in Carrier and Wei, arXiv:cond-mat/0403409), while its gaps are usually too narrow, and its spin splittings have had only one test against measurement (Sakano et al., arXiv:1205.3005)."}, "notes": ["The bands, and so the gap, were made self-consistent with spin–orbit coupling, with no atom moved.", "The crystal has an inversion, which with time reversal keeps every level twofold, so no band's spins are split.", "Coordinates of k are in the reciprocal axes of the conventional cell.", "The remaining notes are on the crystal's structure and ground state.", "The gap in r²SCAN is typically 20 to 30% too narrow, by our tests."], "values": {"r²SCAN_gap_without_the_coupling_eV": 2.54, "r²SCAN_gap_with_the_coupling_eV": 2.51, "valence_top_at": "near k = (0, 0, 0.42)", "conduction_bottom_at": "near k = (0, 0.34, 0)", "valence_spin_splitting_meV": 0, "valence_spin_splitting_coefficient_α_eV_Å": 0, "conduction_spin_splitting_meV": 0, "conduction_spin_splitting_coefficient_α_eV_Å": 0}, "structure": {"cell": {"a": 5.707, "b": 4.007, "c": 6.441, "beta": 114.33}, "sites": [["Y", "2e", 0.147, 0.25, 0.2792], ["O", "2e", 0.8315, 0.25, 0.9049], ["H", "2e", 0.6568, 0.25, 0.895], ["Se", "2e", 0.6861, 0.25, 0.3532]], "relaxed_in": "r²SCAN", "starting_structure": "a calculated one, made by putting other elements into a structure from the Materials Project or the Crystallography Open Database and relaxing it with the learned potential PET-OMat"}, "ground_state": {"method": "r²SCAN", "program": "dft", "energy_above_hull_meV_per_atom": 0, "magnetic_order": "none"}, "notes_on_the_results": {"notes": ["Without the coupling, neither edge is a threefold level that lies clear of the other bands, so no split-off energy is given."]}, "run_times": {"this_property": ["r²SCAN+SOC single point with band energies (8 atoms, 72 k-points, with a search for the band edges over many further k-points): 7 s on 16 vCPUs (Intel Xeon)."]}}